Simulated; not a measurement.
{"formula": "La2Pt4CuAl3", "space_group": "P-4m2", "property": "electric field gradients and quadrupole couplings", "method": {"name": "r²SCAN", "program": "dft", "known_error": "In our tests on 74 crystals, 83 quadrupole couplings of various elements lay typically 10% from the measured ones, and within 25% four times in five, though small ones can be far off."}, "notes": ["Spin–orbit coupling is left out, which can move the gradients at and beside Pt. In our tests it moved some heavy elements' by next to nothing, and Bi's in Bi₂Se₃ by over half."], "caution": "Some of these results are doubtful; see the notes after them.", "values": {"sites": null}, "structure": {"cell": {"a": 4.251, "c": 10.614}, "sites": [["La", "2g", 0, 0.5, 0.2568], ["Pt", "1a", 0, 0, 0], ["Pt", "1b", 0.5, 0.5, 0], ["Pt", "2g", 0, 0.5, 0.6375], ["Cu", "1c", 0.5, 0.5, 0.5], ["Al", "1d", 0, 0, 0.5], ["Al", "2g", 0, 0.5, 0.8753]], "relaxed_in": "r²SCAN", "starting_structure": "a calculated one from the Alexandria database"}, "ground_state": {"method": "r²SCAN", "program": "dft", "energy_above_hull_meV_per_atom": 33, "magnetic_order": "none"}, "notes_on_the_results": {"notes": ["The gradients are for atoms at rest. Vzz is the tensor's principal value of largest size, in 10²¹ V/m², and η its asymmetry. A site's number counts its element's sites in the structure's order. None is given as a value, since a gradient at Pt didn't settle.", "The gradient at Pt1 didn't settle, since its Vzz of about +1.79 changes by 0.59 on a coarser mesh of k-points.", "The gradient at Pt2 didn't settle, since its Vzz of about +1.16 changes by 0.75 on a coarser mesh of k-points.", "At Pt3, Vzz = +17.2 at right angles to c and η = 0.93.", "By Löwdin's projections, Pt3's d orbitals hold 9.08 electrons, and dxy + dx²−y² − (dxz + dyz)/2 − dz² is −0.06, with z along the axis of Vzz. These counts move charge from anions to cations, so they compare only between sites with like neighbours, and to about 0.03 electron. A positive imbalance makes Vzz more positive, but uneven p orbitals, which aren't counted, often outweigh it.", "Vzz at other sites: La −5.24, Cu +0.57, Al1 −1.58, Al2 −1.10.", "At another element's site that isn't called unsure, a coarser mesh of k-points may change the gradient by up to a quarter, or by 0.04 × 10²¹ V/m² where it is small."]}, "run_times": {"this_property": ["r²SCAN single point with electric field gradients (10 atoms, 2,000 k-points, 800 eV cutoff): 1.8 min on 16 vCPUs (AMD EPYC).", "r²SCAN single point with electric field gradients (10 atoms, 968 k-points, 800 eV cutoff): 2.3 min on 4 vCPUs (AMD EPYC).", "r²SCAN single point (10 atoms, 432 k-points): 35 s on 4 vCPUs (AMD EPYC).", "Together these used 41 vCPU-minutes."]}}